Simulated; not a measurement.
{"formula": "Na2SiO3", "space_group": "Cmc2_1", "property": "relaxed structure and ground state", "method": {"name": "B3LYP", "program": "dft", "in_general": "The crystal is relaxed with density functional theory in a plane-wave PAW code, using B3LYP, a hybrid functional that was fitted to molecules, with a fifth of exact exchange, with spin. DFT starts from a learned potential's guess (PET-MAD or PET-OMat) where that lies near the starting structure, and from the starting structure too where the guess goes far. A few collinear magnetic orders are tried wherever a moment survives, and the relaxation keeps the starting symmetry unless such an order lowers it. All this is at 0 K, for perfectly ordered crystals, without zero-point energy, spin–orbit coupling, a Hubbard U or long-range dispersion forces. Here r²SCAN relaxes each crystal first and searches its magnetic orders. B3LYP then relaxes it again on a coarser k-mesh, and its energy is corrected to the usual mesh by the change that r²SCAN shows between the two. In HSE06, where we tested it, that leaves an error of about 2 meV per atom in an insulator, and up to 20 in a metal. Where both functionals give a crystal no moments and a gap of over 0.15 eV, and r²SCAN shows that the coarser mesh displaces its structure, that is corrected in the same way."}, "values": {"volume_Å3_per_atom": 13.03, "density_g_per_cm3": 2.59, "formation_energy_eV_per_atom": -2.573, "band_gap_eV": 5.95, "least_direct_gap_eV": 6.24, "magnetic_order": "none"}, "structure": {"cell": {"a": 10.562, "b": 6.108, "c": 4.849}, "sites": [["Na", "8b", 0.1659, 0.1607, 0], ["Si", "4a", 0, 0.3422, 0.4646], ["O", "4a", 0, 0.417, 0.1302], ["O", "8b", 0.1292, 0.212, 0.5198]], "relaxed_in": "B3LYP", "starting_structure": "a measured one from the Crystallography Open Database", "before_relaxation": {"space_group": "Cmc2_1", "cell": {"a": 10.43, "b": 6.02, "c": 4.81}, "sites": [["Na", "8b", 0.166, 0.161, 0], ["Si", "4a", 0, 0.334, 0.437], ["O", "4a", 0, 0.423, 0.105], ["O", "8b", 0.13, 0.214, 0.5]]}}, "measured": ["Measured at an unlisted temperature: a = 10.430 Å, b = 6.020 Å and c = 4.810 Å (Grund and Pizy, Acta Crystallographica 5, 837, 1952; COD 2310858). The relaxed volume is 3.6% larger. In the measured cell, the relaxed fractional coordinates put every atom within 0.08 Å of its measured place."], "notes_on_the_results": {"notes": ["Relaxed Na₂SiO₃: space group Cmc2_1, 12 atoms in the primitive cell, 13.03 Å³ per atom, 2.59 g/cm³", "Neighbours: Na has 5 O at 2.30 to 2.57 Å [distorted NaO₅ trigonal bipyramid]. Si has 4 O (2 at 1.60 and 2 at 1.68 Å) [SiO₄ tetrahedron, angles 103 to 117°]. O1 has 2 Si at 1.68 Å (134° apart) and 2 Na at 2.43 Å. O2 has 1 Si at 1.60 Å and 4 Na at 2.30 to 2.57 Å. The shortest Na–Si distance is 3.06 Å, Si–Si 3.10 Å and Na–Na 3.12 Å.", "Formation energy: −2.573 eV per atom, from bcc Na (space group Im-3m), Si (space group Fd-3m) and O₂ molecules.", "Magnetism: no moments.", "r²SCAN had relaxed the crystal to 12.74 Å³ per atom.", "Band gap (B3LYP): 5.95 eV, indirect, from the zone-boundary point k = (0, 0, 0.5) to Γ. The least direct gap is 6.24 eV, at Γ. On this structure r²SCAN's gap is 4.53 eV, and its least direct gap is 4.80 eV. Here k is in the reciprocal axes of the conventional cell."]}, "run_times": {"this_calculation": ["r²SCAN single point, 4 runs (12 atoms): from 7 s to 15 s (both of those: 252 k-points) on 4 vCPUs, summing to 44 s.", "r²SCAN relaxation (12 atoms, 72 k-points, 5 steps): 14 s on 4 vCPUs (Intel Xeon 6975P-C).", "B3LYP relaxation (12 atoms, 32 k-points, 6 steps): 23 s on 16 vCPUs (Intel Xeon).", "r²SCAN single point with band energies, 4 runs (12 atoms, 75 k-points): from 8 s (bands at 4 k-points) to 20 s (bands at 87 k-points) on 4 vCPUs (Intel Xeon), summing to 47 s.", "B3LYP single point with band energies (12 atoms, 36 k-points, bands at 1 k-point): 25 s on 16 vCPUs (Intel Xeon).", "Together these used 20 vCPU-minutes."]}}